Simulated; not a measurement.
{"series": "Permittivity and gap: perovskite SrTiO₃, as a (hkl) film clamped to the lattice of SrRuO₃", "what_changes": "the film's plane", "about": "These values are gathered from the members' own records, and the series may have further members that aren't given here. A pair of members is compared in the methods that have both. The methods disagree on it if two put it in opposite orders, each by more than any stated margin, and it's otherwise too close to tell if one is within that margin. Signs are counted likewise. A percentage is null where the mean size is within the margin. Agreement between methods doesn't show that they're right.", "quantities": [{"quantity": "1000 over the static permittivity normal to the film", "methods_and_checks": ["DFT in VASP at 0 K, in small ordered cells, from structures that the learned potential PET-MAD proposed. Each functional has its own relaxations. A ferroelectric cell's permittivity is that of one frozen domain. So a dopant or strain that makes it more polar can lower it here, and yet raise it at room temperature, by bringing the Curie point nearer. No such permittivity has a check against measurements. Of the checks against measurements that bear on such cells, r²SCAN+rVV10 passed 2 and missed 3, as the members' records say. Undoped SrTiO₃ is slightly ferroelectric here in r²SCAN+rVV10 and PBEsol, but not in the LDA, so a change that undoes this can raise its permittivity. The real crystal isn't polar even when cold, because of its ions' quantum motion, which is left out here."], "members": [{"note": "By formal charges, its ions' shifts give a polarisation in µC/cm² of 11 in r²SCAN+rVV10, 14.2 in PBEsol and 6 in the LDA. Its own record lists a doubt.", "r²SCAN+rVV10": 1.4, "PBEsol": 3.9, "LDA": 2.1}, {"note": "By formal charges, its ions' shifts give a polarisation in µC/cm² of 11 in r²SCAN+rVV10, 14.3 in PBEsol and 2.9 in the LDA. Its own record lists a doubt.", "r²SCAN+rVV10": 2.5, "PBEsol": 5.0, "LDA": 0.7}, {"note": "By formal charges, its ions' shifts give a polarisation in µC/cm² of 10.1 in r²SCAN+rVV10, 14 in PBEsol and 0 in the LDA. Its own record lists a doubt.", "r²SCAN+rVV10": 4.1, "PBEsol": 6.9, "LDA": 0.1}]}, {"quantity": "1000 over the mean static permittivity", "methods_and_checks": ["DFT in VASP at 0 K, in small ordered cells, from structures that the learned potential PET-MAD proposed. Each functional has its own relaxations. A ferroelectric cell's permittivity is that of one frozen domain. So a dopant or strain that makes it more polar can lower it here, and yet raise it at room temperature, by bringing the Curie point nearer. No such permittivity has a check against measurements. Of the checks against measurements that bear on such cells, r²SCAN+rVV10 passed 2 and missed 3, as the members' records say. Undoped SrTiO₃ is slightly ferroelectric here in r²SCAN+rVV10 and PBEsol, but not in the LDA, so a change that undoes this can raise its permittivity. The real crystal isn't polar even when cold, because of its ions' quantum motion, which is left out here."], "members": [{"note": "By formal charges, its ions' shifts give a polarisation in µC/cm² of 11 in r²SCAN+rVV10, 14.2 in PBEsol and 6 in the LDA. In r²SCAN+rVV10 and the LDA a direction is too flat to resolve, so the value may be as low as 0. Its own record lists a doubt.", "r²SCAN+rVV10": 2.0, "PBEsol": 3.5, "LDA": 2.2}, {"note": "By formal charges, its ions' shifts give a polarisation in µC/cm² of 11 in r²SCAN+rVV10, 14.3 in PBEsol and 2.9 in the LDA. Its own record lists a doubt.", "r²SCAN+rVV10": 2.5, "PBEsol": 4.4, "LDA": 1.0}, {"note": "By formal charges, its ions' shifts give a polarisation in µC/cm² of 10.1 in r²SCAN+rVV10, 14 in PBEsol and 0 in the LDA. Its own record lists a doubt.", "r²SCAN+rVV10": 2.0, "PBEsol": 3.8, "LDA": 0.3}]}, {"quantity": "the permittivity between fields of ±1 MV/cm normal to the film", "methods_and_checks": ["DFT in VASP at 0 K, in small ordered cells, from structures that the learned potential PET-MAD proposed. Each functional has its own relaxations. Of the checks against measurements that bear on such cells, r²SCAN+rVV10 passed none and missed 1, as the members' records say."], "members": [{"note": "The field switches it in PBEsol. Its own record lists a doubt.", "r²SCAN+rVV10": 209.0, "PBEsol": 237.0, "LDA": 196.0}, {"note": "The field switches it in every functional. Its own record lists a doubt.", "r²SCAN+rVV10": 278.0, "PBEsol": 304.0, "LDA": 245.0}, {"note": "The field switches it in r²SCAN+rVV10 and PBEsol. Its own record lists a doubt.", "r²SCAN+rVV10": 310.0, "PBEsol": 344.0, "LDA": 281.0}]}, {"quantity": "the gap, in eV", "methods_and_checks": ["DFT in VASP at 0 K, in small ordered cells, from structures that the learned potential PET-MAD proposed. Each functional has its own relaxations, but for the hybrids and any G₀W₀, which are on the r²SCAN+rVV10 structures. Of the checks against measurements that bear on such cells, HSE06 passed 1 and missed none, as the members' records say."], "members": [{"note": "Its own record lists a doubt.", "r²SCAN+rVV10": 2.41, "PBEsol": 2.1, "LDA": 1.98, "HSE06": 3.52, "dielectric-dependent hybrid": 3.46}, {"note": "Its own record lists a doubt.", "r²SCAN+rVV10": 2.39, "PBEsol": 2.12, "LDA": 1.98, "HSE06": 3.51, "dielectric-dependent hybrid": 3.45}, {"note": "Its own record lists a doubt.", "r²SCAN+rVV10": 2.41, "PBEsol": 2.13, "LDA": 1.98, "HSE06": 3.53, "dielectric-dependent hybrid": 3.45}]}]}